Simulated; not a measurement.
{"formula": "C13H14Br2Ti", "space_group": "C2/c", "property": "spin–orbit splittings at the band edges", "method": {"name": "r²SCAN with spin–orbit coupling", "program": "dft", "known_error": "In our tests on 11 semiconductors with no atom heavier than tellurium, r²SCAN's split-off energies were typically 5% under the measured ones (in Carrier and Wei, arXiv:cond-mat/0403409), while its gaps are usually too narrow, and its spin splittings have had only one test against measurement (Sakano et al., arXiv:1205.3005)."}, "notes": ["The bands, and so the gap, were made self-consistent with spin–orbit coupling, with no atom moved.", "The crystal has an inversion, which with time reversal keeps every level twofold, so no band's spins are split.", "Coordinates of k are in the reciprocal axes of the conventional cell."], "caution": "The crystal's structure or ground state is in some doubt; see the notes after the results.", "values": {"r²SCAN_gap_without_the_coupling_eV": 1.87, "r²SCAN_gap_with_the_coupling_eV": 1.87, "valence_top_at": "zone-boundary point k = (1, 0, 0)", "conduction_bottom_at": "near k = (0.67, 0, −0.5)", "valence_spin_splitting_meV": 0, "valence_spin_splitting_coefficient_α_eV_Å": 0, "conduction_spin_splitting_meV": 0, "conduction_spin_splitting_coefficient_α_eV_Å": 0}, "structure": {"cell": {"a": 13.058, "b": 9.601, "c": 10.814, "beta": 112.33}, "sites": [["Ti", "4e", 0, 0.1817, 0.25], ["C", "4e", 0, 0.4984, 0.25], ["C", "8f", 0.0155, 0.3932, 0.1533], ["C", "8f", 0.0237, 0.2002, 0.4837], ["C", "8f", 0.0709, 0.3169, 0.4443], ["C", "8f", 0.0903, 0.2008, 0.0917], ["C", "8f", 0.1024, 0.4109, 0.8145], ["C", "8f", 0.1148, 0.3177, 0.1781], ["H", "8f", 0.0679, 0.1236, 0.5579], ["H", "8f", 0.0905, 0.3403, 0.8869], ["H", "8f", 0.1166, 0.3487, 0.738], ["H", "8f", 0.1491, 0.125, 0.0858], ["H", "8f", 0.158, 0.3433, 0.4827], ["H", "8f", 0.1766, 0.4722, 0.8666], ["H", "8f", 0.1957, 0.3438, 0.2508], ["Br", "8f", 0.1533, 0.008, 0.3473]], "relaxed_in": "r²SCAN+rVV10", "starting_structure": "a measured one from the Crystallography Open Database"}, "ground_state": {"method": "r²SCAN+rVV10", "program": "dft", "energy_above_hull_meV_per_atom": 114, "magnetic_order": "none"}, "notes_on_the_results": {"notes": ["Without the coupling, neither edge is a threefold level that lies clear of the other bands, so no split-off energy is given.", "The remaining notes are on the crystal's structure and ground state.", "In our tests on crystals of molecules, so narrow a gap in r²SCAN+rVV10 was typically 25 to 40% narrower than HSE06's."]}, "run_times": {"this_property": ["r²SCAN single point, 2 runs (60 atoms): 5 s (18 k-points) and 17 s (75 k-points) on 16 vCPUs.", "r²SCAN single point with band energies, 2 runs (60 atoms, 18 k-points): 7 s (bands at 5 k-points) and 21 s (bands at 53 k-points) on 16 vCPUs (AMD EPYC).", "r²SCAN+SOC single point with band energies (60 atoms, 18 k-points, with a search for the band edges over many further k-points): 24 s on 16 vCPUs (AMD EPYC).", "Together these used 20 vCPU-minutes."]}}